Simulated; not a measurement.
{"formula": "Bi2RuO6", "space_group": "P4_2/mnm", "property": "relaxed structure and formation energy", "method": {"name": "r²SCAN", "program": "dft", "known_error": "On oxides and halides in our tests, it missed measured formation enthalpies by 0.07 eV per atom and volumes by 1% on average. Its competing phases and elements may have used one too. Put on one zero, their energies agreed within 0.13 meV per atom in nine of ten, but about one magnetic run in fifty ended in another state."}, "notes": ["A learned potential took the relaxation's first steps, and DFT finished it. No distortion of lower symmetry was looked for, except any that an order of spins or orbitals brings, so the crystal may be unstable against one.", "The values with spin–orbit coupling rest on a further run, with no atom moved and the spins started along c. All the others leave it out. In our tests on four compounds of Pb, formation energies lay 0.12 eV per atom below measured enthalpies on average without the coupling, and 0.03 below with it.", "The hull is built from a list of measured and predicted phases of these elements, in the same method. Most of those were relaxed by a learned potential and then loosely by DFT, which in a few left the potential's cell as it was.", "In our tests the cohesive energies of 22 transition metals missed by 0.4 eV per atom on average, and a compound carries its elements' errors in proportion.", "Without spin–orbit coupling, which lowers free atoms of Tl, Pb, Bi and Po, the cohesive energy is too high.", "The states at the Fermi level are averaged over about 0.1 eV.", "A label such as O1 counts that element's sites, in the structure's order.", "The formation energy is relative to rhombohedral Bi, hcp Ru and O₂ molecules.", "Without a U, r²SCAN can turn an insulating oxide or halide with moments into a metal.", "The magnetic orders were compared without spin–orbit coupling, which is strong on Ru, and can change which is lowest.", "r²SCAN can give a metal moments that are too large, or that the real one lacks, and can choose the wrong order."], "values": {"formation_energy_eV_per_atom": -1.101, "energy_above_hull_meV_per_atom": 67, "cohesive_energy_eV_per_atom": 4.2, "band_gap_eV": 0.0, "states_at_fermi_level_per_eV_per_atom": 0.21, "unenhanced_sommerfeld_coefficient_mJ_per_K2_per_mol_of_atoms": 0.49, "density_g_per_cm3": 8.2, "volume_Å3_per_atom": 13.84, "magnetic_order": "antiferromagnetic", "kind_of_order_is_decided_in_this_method": true, "net_moment_μB_per_formula_unit": 0.0, "formation_energy_with_spin_orbit_eV_per_atom": -0.991, "band_gap_with_spin_orbit_eV": 0.0, "states_at_fermi_level_with_spin_orbit_per_eV_per_atom": 0.23, "dimensions_of_bonding": 3, "is_polar": false, "nearest_neighbours_Å": {"Ru–O": 1.95, "Bi–O": 2.24}, "neighbours": {"Bi": "6 O (2 at 2.24, 2 at 2.27 and 2 at 2.29 Å) [BiO₆ octahedron, angles 68 to 103°]", "Ru": "6 O (2 at 1.95 and 4 at 1.96 Å) [RuO₆ octahedron, angles 82 to 98°]", "O1": "1 Ru at 1.95 Å and 2 Bi at 2.29 Å", "O2": "1 Ru at 1.96 Å and 2 Bi at 2.24 and 2.27 Å"}, "shortest_distances_of_other_pairs_Å": {"Bi–Bi": 3.35, "Bi–Ru": 3.36}, "lowest_mixture_of_other_formulas": [{"formula": "Bi7Ru3O18", "space_group": "Cm", "share_of_atoms": 0.778, "formation_energy_eV_per_atom": -1.242, "structure_is_by_analogy": true}, {"formula": "BiRuO4", "space_group": "P2_1/c", "share_of_atoms": 0.167, "formation_energy_eV_per_atom": -1.193, "structure_is_from": "Alexandria"}, {"formula": "O2", "space_group": "C2/m", "share_of_atoms": 0.056, "formation_energy_eV_per_atom": -0.028, "structure_is_from": "the Materials Project"}], "energy_above_that_mixture_meV_per_atom": 66}, "structure": {"cell": {"a": 4.973, "c": 10.072}, "sites": [["Bi", "4e", 0, 0, 0.3338], ["Ru", "2a", 0, 0, 0], ["O", "4f", 0.2779, 0.2779, 0], ["O", "8j", 0.318, 0.318, 0.3528]], "relaxed_in": "r²SCAN", "before_relaxation": {"source": "a calculated one from the Alexandria database", "space_group": "P4_2/mnm", "cell": {"a": 5.052, "c": 10.18}, "sites": [["Bi", "4e", 0, 0, 0.3324], ["Ru", "2a", 0, 0, 0], ["O", "4f", 0.272, 0.272, 0], ["O", "8j", 0.3183, 0.3183, 0.3526]]}}, "notes_on_the_results": {"notes": ["Through its 6 O, Bi shares edges with 1 Bi and 1 Ru, and corners with 4 Bi (Bi–O–Bi 119°) and 4 Ru. Through its 6 O, Ru shares edges with 2 Bi, and corners with 8 Bi.", "The crystal lies 67 meV per atom above another structure of this formula, one built by analogy with a form of Bi₂WO₆, in space group C2/m. That structure has a formation energy of −1.168 eV per atom and 13.2 Å³ per atom, and is listed with 18 atoms in its primitive cell. On its own mesh of k-points, that structure's gap is 0.4 eV in r²SCAN (a full calculation may find another magnetic order, and a gap that differs by about 1 eV).", "It has no gap, as the valence and conduction bands overlap, by at least 0.66 eV.", "With spin–orbit coupling it has no gap, as the valence and conduction bands overlap by at least 0.66 eV. Without it there is none, as they overlap by at least 0.66 eV. The two overlaps come from different k-points, so a change in them needn't all be the coupling's."]}, "run_times": {"relaxation_and_ground_state": ["The learned potential PET-MAD, first guess at the structure, which DFT may not use (18 atoms): 16 s on 4 vCPUs (Intel Xeon).", "r²SCAN single point, 9 runs: from 10 s (18 atoms, 75 k-points, spin-polarised) to 54 s (18 atoms, 384 k-points, spin-polarised) on 4 vCPUs, summing to 3.5 min.", "r²SCAN single point (36 atoms, 192 k-points, spin-polarised): 43 s on 16 vCPUs (Intel Xeon).", "r²SCAN relaxation (18 atoms, 144 k-points, spin-polarised, 7 steps): 68 s on 4 vCPUs (Intel Xeon Platinum 8375C).", "r²SCAN relaxation (36 atoms, 72 k-points, spin-polarised, 6 steps): 51 s on 16 vCPUs (AMD EPYC).", "r²SCAN single point with band energies, 3 runs (36 atoms, 192 k-points, spin-polarised): from 4 s (bands at 27 k-points) to 5 s (bands at 114 k-points) on one H100 GPU, summing to 13 s.", "r²SCAN single point with density of states (36 atoms, 32 k-points, 256-point k-mesh for the density of states, spin-polarised): 4 s on one H100 GPU.", "r²SCAN+SOC single point with density of states (36 atoms, 32 k-points, 256-point k-mesh for the density of states): 24 min on 16 vCPUs (Intel Xeon).", "r²SCAN+SOC single point with band energies (36 atoms, 32 k-points, bands at 13 k-points): 12 min on 16 vCPUs (Intel Xeon).", "Together these used 10 vCPU-hours and 17 s of an H100."]}}